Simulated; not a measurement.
{"formula": "Ca2LaAg2Al7", "space_group": "R-3m", "property": "electric field gradients and quadrupole couplings", "method": {"name": "r²SCAN", "program": "dft", "known_error": "In our tests on 74 crystals, 83 quadrupole couplings of various elements lay typically 10% from the measured ones, and within 25% four times in five, though small ones can be far off."}, "notes": ["The gradients are for atoms at rest. Vzz is the tensor's principal value of largest size. A coupling is the size of eQVzz/h, for the isotope's tabulated quadrupole moment Q (Stone, IAEA, INDC(NDS)-0833, 2021). A site's number counts its element's sites in the structure's order."], "caution": "Some of these results are doubtful; see the notes after them.", "structure": {"cell": {"a": 5.635, "c": 26.812}, "sites": [["Ca", "6c", 0, 0, 0.1428], ["La", "3a", 0, 0, 0], ["Ag", "6c", 0, 0, 0.3358], ["Al", "3b", 0, 0, 0.5], ["Al", "18h", 0.1635, 0.8365, 0.2508]], "relaxed_in": "r²SCAN", "starting_structure": "a calculated one from the Open Quantum Materials Database"}, "values": {"sites": {"Ca": {"Vzz_1e21_V_per_m2": -0.41, "asymmetry": 0.0, "isotope": "43Ca", "quadrupole_coupling_size_MHz": 0.403, "highest_NQR_line_MHz": 0.086}, "La": {"Vzz_1e21_V_per_m2": 7.58, "asymmetry": 0.0, "isotope": "139La", "quadrupole_coupling_size_MHz": 37.8, "highest_NQR_line_MHz": 8.09}, "Ag": {"Vzz_1e21_V_per_m2": -4.2, "asymmetry": 0.0}, "Al1": {"Vzz_1e21_V_per_m2": 0.32, "asymmetry": 0.0, "Vzz_axis": "along c", "isotope": "27Al", "quadrupole_coupling_size_MHz": 1.13, "highest_NQR_line_MHz": 0.338}, "Al2": {"Vzz_1e21_V_per_m2": 0.9, "asymmetry": 0.13, "Vzz_axis": "at 63° to its shortest bond (to Ag)", "isotope": "27Al", "quadrupole_coupling_size_MHz": 3.2, "highest_NQR_line_MHz": 0.956}}}, "ground_state": {"method": "r²SCAN", "program": "dft", "energy_above_hull_meV_per_atom": 7, "magnetic_order": "none"}, "notes_on_the_results": {"notes": ["By Löwdin's projections, Al1's p orbital along the axis of Vzz holds 0.69 electrons, and the two across it 0.82 each on average; Al2's p orbital along the axis of Vzz holds 0.69 electrons, and the two across it 0.86 each on average. These counts move charge from anions to cations, so they compare only between sites with like neighbours, and to about 0.03 electron. In our tests an imbalance of under 0.2 electron followed the gradient poorly.", "At Ca, La and Ag, a coarser mesh of k-points may change the gradient by up to a quarter, or by 0.04 × 10²¹ V/m² where it is small."]}, "run_times": {"this_property": ["r²SCAN single point with electric field gradients (12 atoms, 864 k-points): 9 s on 16 vCPUs (AMD EPYC).", "r²SCAN single point with electric field gradients (12 atoms, 392 k-points): 14 s on 4 vCPUs (AMD EPYC).", "r²SCAN single point (12 atoms, 392 k-points): 21 s on 4 vCPUs (AMD EPYC).", "Together these used 4.7 vCPU-minutes."]}}